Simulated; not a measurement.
{"formula": "BaPdScS3", "space_group": "Cmcm", "property": "band gap", "method": {"name": "HSE06, without phonons or spin–orbit coupling", "program": "dft", "known_error": "In our tests HSE06 closed several narrow gaps, of up to 0.3 eV, and an optical one of 0.75 eV. A zero can also be false where the real crystal has a lower symmetry."}, "notes": ["The calculation keeps the crystal's symmetry, so it could miss a gap that needs orbitals or charges to order, or atoms to pair."], "structure": {"cell": {"a": 3.865, "b": 13.785, "c": 9.87}, "sites": [["Ba", "4c", 0, 0.2511, 0.25], ["Pd", "4c", 0, 0.5267, 0.25], ["Sc", "4a", 0, 0, 0], ["S", "4c", 0, 0.9295, 0.25], ["S", "8f", 0, 0.3709, 0.5483]], "relaxed_in": "r²SCAN", "starting_structure": "a calculated one from the Open Quantum Materials Database"}, "values": {"band_gap_eV": 0.0}, "ground_state": {"method": "r²SCAN", "program": "dft", "energy_above_hull_meV_per_atom": 119, "band_gap_eV": 0.0, "magnetic_order": "none"}, "run_times": {"this_property": ["HSE06 single point with band energies (12 atoms, 81 k-points, bands at 10 k-points): 32 s on 16 vCPUs (AMD EPYC).", "HSE06 single point (12 atoms, 81 k-points): 27 s on 16 vCPUs (AMD EPYC).", "Together these used 16 vCPU-minutes."]}}